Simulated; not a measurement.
{"material": "Ag(111) on Pd-ended PdCoO₂(0001) (delafossite structure)", "family": "metal films on metallic oxides", "design": {"metal": "Ag(111)", "substrate": "PdCoO2(0001):Pd"}, "interface": "Ag(111) on Pd-ended PdCoO₂(0001) (delafossite structure)", "metal_structure": "fcc", "model": "A clean film on a clean face, at 0 K. It is strained to a common cell with at least six of its atoms to a layer, and never to a smaller one or a multiple of that, even where the two lattices match, so it usually meets the face at many different sites. The work of adhesion is the work to part them, or twice the metal's surface energy if that is less. The contact angle follows from it by the Young–Dupré equation.", "method": "r²SCAN+rVV10 with PAW at 450 eV, in the DFT code. The learned potential PET-MAD searched for the face's reconstruction and the film's placing, and DFT relaxed the lowest that it found, with the ceramic's lower half held and the film's outer layers rigid. There is no dipole correction. Each material's crystal and surface energy, and an insulator's band edges, were calculated once beforehand, and aren't among this design's timed runs.", "check_against_measurements": {"summary": "No measurement of wetting was found for these crystals, so the values are unchecked. On insulating oxides and halides, the same method's changes were 0.73 J/m² off, against 0.84 for predicting none.", "properties": {}}, "warnings": ["This face's ending names its highest atoms, or an ionic crystal's highest cation, which needn't make up its whole outer plane."], "caution": "Some of these results are doubtful; see the notes after them.", "work_of_adhesion_J_per_m2": 2.48, "work_to_part_J_per_m2": 3.26, "work_to_part_before_sides_relax_J_per_m2": 3.33, "work_to_part_by_PET_MAD_J_per_m2": 2.66, "given_back_as_sides_relax_J_per_m2": {"film": 0.03, "ceramic": 0.04}, "contact_angle_degrees": 0, "metal_surface_energy_J_per_m2": 1.24, "ceramic_surface_energy_mean_of_both_faces_J_per_m2": 2.5, "first_layer_above_highest_ceramic_atom_angstrom": 2.37, "first_layer_to_nearest_ceramic_atom": {"Ag–Pd": {"least_angstrom": 2.59, "mean_angstrom": 2.66, "film_atoms": 7, "film_atoms_near_the_least": 7, "near_means_within_angstrom": 0.35}, "Ag–O": {"least_angstrom": 4.61, "mean_angstrom": 4.63, "film_atoms": 7, "film_atoms_near_the_least": 7, "near_means_within_angstrom": 0.35}, "Ag–Co": {"least_angstrom": 5.38, "mean_angstrom": 5.53, "film_atoms": 7, "film_atoms_near_the_least": 7, "near_means_within_angstrom": 0.35}}, "in_the_top_angstrom_of_a_cell_of_the_bare_face": "1 Pd", "area_angstrom2": 48.0, "film_principal_strains": [-0.0236, -0.0236], "angle_as_laid_between_film_shortest_in_plane_bond_and_face_shortest_repeat_degrees": 21.8, "k_mesh": [4, 4, 1], "crystals": ["PdCoO₂ is indexed in R-3m, with a = 2.814 Å, c = 17.721 Å, as DFT relaxed it. It started from the Materials Project's entry mp-18919, which PET-MAD relaxed first."], "structure_relaxed_by_PET_MAD": {"cell_angstrom": [[-7.034, 2.437, 0.0], [-5.627, -4.873, 0.0], [0.0, 0.0, 30.508]], "elements": ["Pd", "Pd", "Pd", "Pd", "Pd", "Pd", "Pd", "O", "O", "O", "O", "O", "O", "O", "Co", "Co", "Co", "Co", "Co", "Co", "Co", "O", "O", "O", "O", "O", "O", "O", "Pd", "Pd", "Pd", "Pd", "Pd", "Pd", "Pd", "O", "O", "O", "O", "O", "O", "O", "Co", "Co", "Co", "Co", "Co", "Co", "Co", "O", "O", "O", "O", "O", "O", "O", "Ag", "Ag", "Ag", "Ag", "Ag", "Ag", "Ag", "Ag", "Ag", "Ag", "Ag", "Ag", "Ag", "Ag", "Ag", "Ag", "Ag", "Ag", "Ag", "Ag", "Ag", "Ag", "Ag", "Ag", "Ag", "Ag", "Ag", "Ag"], "positions_angstrom": [[-8.508, -3.272, 15.345], [-7.005, -0.877, 15.35], [-5.649, -3.258, 15.368], [-4.224, -0.805, 15.39], [-9.808, -0.765, 15.342], [-1.369, -0.834, 15.374], [-5.646, 1.674, 15.364], [-8.45, -3.249, 13.258], [-7.033, -0.817, 13.261], [-5.632, -3.247, 13.266], [-4.223, -0.81, 13.274], [-9.846, -0.805, 13.258], [-1.405, -0.812, 13.267], [-5.63, 1.631, 13.265], [-9.853, -2.434, 12.315], [-8.442, 0.002, 12.316], [-7.038, -2.437, 12.316], [-5.629, 0.002, 12.322], [-4.224, -2.433, 12.321], [-2.818, -0.0, 12.32], [-7.038, 2.439, 12.317], [-4.223, 0.813, 11.357], [-8.443, -1.623, 11.354], [-7.039, -4.062, 11.356], [-5.63, -1.622, 11.357], [-11.259, -1.619, 11.355], [-2.816, -1.623, 11.357], [-7.033, 0.814, 11.356], [-4.22, 0.812, 9.357], [-8.441, -1.624, 9.357], [-7.034, -4.061, 9.357], [-5.627, -1.624, 9.357], [-11.255, -1.624, 9.357], [-2.814, -1.624, 9.357], [-7.034, 0.812, 9.357], [-4.215, 0.807, 7.378], [-8.435, -1.63, 7.378], [-7.028, -4.067, 7.378], [-5.622, -1.63, 7.378], [-11.249, -1.63, 7.378], [-2.808, -1.63, 7.378], [-7.028, 0.807, 7.378], [-8.434, -3.255, 6.389], [-7.027, -0.819, 6.389], [-5.62, -3.255, 6.389], [-4.214, -0.819, 6.389], [-9.841, -0.819, 6.389], [-1.4, -0.819, 6.389], [-5.62, 1.618, 6.389], [-9.841, -2.443, 5.5], [-8.434, -0.006, 5.5], [-7.027, -2.443, 5.5], [-5.62, -0.006, 5.5], [-4.213, -2.443, 5.5], [-2.807, -0.006, 5.5], [-7.027, 2.43, 5.5], [-17.483, -1.637, 17.761], [-12.701, -2.322, 17.709], [-14.858, -0.53, 17.857], [-10.119, -1.325, 17.882], [-17.943, -4.374, 17.74], [-13.161, -5.051, 17.83], [-15.34, -3.37, 17.751], [-16.925, -3.126, 20.2], [-12.095, -3.809, 20.2], [-14.308, -2.089, 20.204], [-16.52, -0.348, 20.248], [-11.718, -1.032, 20.214], [-19.534, -4.156, 20.236], [-14.722, -4.86, 20.238], [-16.324, -4.632, 22.655], [-18.535, -2.892, 22.655], [-13.711, -3.588, 22.655], [-15.922, -1.848, 22.655], [-11.099, -2.544, 22.655], [-13.309, -0.803, 22.655], [-8.486, -1.499, 22.655], [-17.53, -1.616, 25.008], [-12.706, -2.312, 25.008], [-14.917, -0.571, 25.008], [-10.094, -1.267, 25.008], [-17.932, -4.4, 25.008], [-13.108, -5.096, 25.008], [-15.319, -3.356, 25.008]]}, "structure_relaxed_by_DFT": {"cell_angstrom": [[-7.034, 2.437, 0.0], [-5.627, -4.873, 0.0], [0.0, 0.0, 30.508]], "elements": ["Pd", "Pd", "Pd", "Pd", "Pd", "Pd", "Pd", "O", "O", "O", "O", "O", "O", "O", "Co", "Co", "Co", "Co", "Co", "Co", "Co", "O", "O", "O", "O", "O", "O", "O", "Pd", "Pd", "Pd", "Pd", "Pd", "Pd", "Pd", "O", "O", "O", "O", "O", "O", "O", "Co", "Co", "Co", "Co", "Co", "Co", "Co", "O", "O", "O", "O", "O", "O", "O", "Ag", "Ag", "Ag", "Ag", "Ag", "Ag", "Ag", "Ag", "Ag", "Ag", "Ag", "Ag", "Ag", "Ag", "Ag", "Ag", "Ag", "Ag", "Ag", "Ag", "Ag", "Ag", "Ag", "Ag", "Ag", "Ag", "Ag", "Ag"], "positions_angstrom": [[-8.529, -3.268, 15.352], [-6.988, -0.897, 15.36], [-5.649, -3.266, 15.374], [-4.222, -0.798, 15.396], [-9.802, -0.742, 15.348], [-1.364, -0.831, 15.382], [-5.655, 1.682, 15.375], [-8.448, -3.246, 13.263], [-7.032, -0.812, 13.267], [-5.63, -3.244, 13.272], [-4.222, -0.807, 13.28], [-9.846, -0.802, 13.262], [-1.406, -0.809, 13.273], [-5.629, 1.633, 13.272], [-9.851, -2.431, 12.312], [-8.44, 0.006, 12.313], [-7.036, -2.433, 12.313], [-5.626, 0.005, 12.318], [-4.223, -2.43, 12.317], [-2.815, 0.002, 12.317], [-7.036, 2.442, 12.314], [-4.222, 0.816, 11.351], [-8.442, -1.62, 11.349], [-7.037, -4.059, 11.35], [-5.629, -1.619, 11.352], [-11.258, -1.617, 11.35], [-2.815, -1.62, 11.351], [-7.032, 0.818, 11.351], [-4.22, 0.812, 9.357], [-8.441, -1.624, 9.357], [-7.034, -4.061, 9.357], [-5.627, -1.624, 9.357], [-11.255, -1.624, 9.357], [-2.814, -1.624, 9.357], [-7.034, 0.812, 9.357], [-4.215, 0.807, 7.378], [-8.435, -1.63, 7.378], [-7.028, -4.067, 7.378], [-5.622, -1.63, 7.378], [-11.249, -1.63, 7.378], [-2.808, -1.63, 7.378], [-7.028, 0.807, 7.378], [-8.434, -3.255, 6.389], [-7.027, -0.819, 6.389], [-5.62, -3.255, 6.389], [-4.214, -0.819, 6.389], [-9.841, -0.819, 6.389], [-1.4, -0.819, 6.389], [-5.62, 1.618, 6.389], [-9.841, -2.443, 5.5], [-8.434, -0.006, 5.5], [-7.027, -2.443, 5.5], [-5.62, -0.006, 5.5], [-4.213, -2.443, 5.5], [-2.807, -0.006, 5.5], [-7.027, 2.43, 5.5], [-17.472, -1.662, 17.728], [-12.702, -2.337, 17.689], [-14.846, -0.549, 17.833], [-10.121, -1.357, 17.847], [-17.944, -4.385, 17.711], [-13.164, -5.054, 17.804], [-15.348, -3.397, 17.727], [-16.924, -3.137, 20.138], [-12.092, -3.82, 20.14], [-14.307, -2.104, 20.146], [-16.519, -0.36, 20.188], [-11.717, -1.043, 20.152], [-19.531, -4.167, 20.176], [-14.721, -4.874, 20.179], [-16.326, -4.618, 22.545], [-18.537, -2.877, 22.545], [-13.714, -3.574, 22.545], [-15.924, -1.833, 22.545], [-11.101, -2.529, 22.545], [-13.312, -0.789, 22.545], [-8.488, -1.485, 22.545], [-17.532, -1.601, 24.898], [-12.709, -2.297, 24.898], [-14.92, -0.557, 24.898], [-10.096, -1.253, 24.898], [-17.934, -4.386, 24.898], [-13.111, -5.082, 24.898], [-15.322, -3.342, 24.898]]}, "work_of_adhesion_is_capped": "The calculated work to part is larger than the metal's own work of cohesion, so the work of adhesion is the latter. The work to part is the interface's, and a margin of under about 0.1 J/m² doesn't settle which would break first.", "notes_on_the_results": {"known_limit": "There is no Hubbard U, and no spin unless the metal is a magnet, so the oxide's metal ions at the cut face may be poorly described. "}, "run_times": ["search of a film's placings with PET-MAD (84 atoms): 28 s on 16 vCPUs (Intel Xeon).", "r²SCAN+rVV10 relaxation of a slab, 5 runs (28 to 84 atoms): 100 to 302 s each on 16 vCPUs (AMD EPYC, Intel Xeon)."]}